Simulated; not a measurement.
{"formula": "C4H10N2O10Zn", "space_group": "C2/c", "property": "relaxed structure and formation energy", "method": {"name": "r²SCAN+rVV10", "program": "dft", "known_error": "On molecular and organic crystals with hydrogen in our tests, none with a Hubbard U, it put 14 formation energies 0.1 eV per atom below their measured enthalpies, and made volumes 5% too small, on average. Its competing phases and elements may have used one too. Put on one zero, their energies agreed within 0.13 meV per atom in nine of ten, but about one magnetic run in fifty ended in another state."}, "notes": ["The hull is built from a list of measured and predicted phases of these elements, in the same method. Most of those were relaxed by a learned potential and then loosely by DFT, which in a few left the potential's cell as it was.", "The formation energy leaves out zero-point energy, which matters with so much hydrogen.", "An organic compound can lie far above the hull and still keep, since its bonds change only over high barriers.", "The groups are judged by their atoms' distances, and leave out bonds to metals.", "A label such as H1 counts that element's sites, in the structure's order.", "The formation energy is relative to N₂ molecules, H₂ molecules, hcp Zn, graphite and O₂ molecules.", "Our list of phases has no other structure of this formula, so none was compared.", "The gap in r²SCAN+rVV10 is typically 20 to 30% too narrow, by our tests."], "values": {"formation_energy_eV_per_atom": -0.615, "energy_above_hull_meV_per_atom": 477, "cohesive_energy_eV_per_atom": 4.09, "band_gap_eV": 3.96, "gap_is_direct": false, "least_direct_gap_eV": 3.98, "density_g_per_cm3": 2.19, "volume_Å3_per_atom": 8.73, "magnetic_order": "none", "covalent_groups_of_non_metals_per_formula_unit": {"NO3": 2, "C4H10O4": 1}, "dimensions_of_bonding": 1, "is_polar": false, "nearest_neighbours_Å": {"H–O": 0.98, "H–C": 1.09, "N–O": 1.23, "Zn–O": 2.1}, "neighbours": {"N": "3 O (1 at 1.23, 1 at 1.24 and 1 at 1.29 Å)", "H1, H3 and H5": "1 C at 1.09 Å", "H2 and H4": "1 O at 0.98 to 0.99 Å, facing 1 O at 1.72 to 1.74 Å (O–H···O 167 to 177°)", "Zn": "6 O (4 at 2.10 and 2 at 2.11 Å) [2 more O at 2.78 Å]", "C1": "1 H at 1.09 Å, 1 O at 1.43 Å and 2 C at 1.52 and 1.53 Å", "C2": "2 H at 1.09 Å (110° apart), 1 O at 1.44 Å and 1 C at 1.52 Å (O–C–C 106°)", "O1 and O3": "1 H at 0.98 to 0.99 Å, 1 C at 1.43 to 1.44 Å and 1 Zn at 2.10 Å (C–O–Zn 112 to 115°)", "O2": "1 N at 1.29 Å and 1 Zn at 2.11 Å (N–O–Zn 110°)", "O4 and O5": "1 N at 1.23 to 1.24 Å"}, "lowest_mixture_of_other_formulas": [{"formula": "NH4HCO3", "space_group": "Pccn", "share_of_atoms": 0.741, "formation_energy_eV_per_atom": -0.965, "structure_is_from": "the Materials Project"}, {"formula": "ZnCO3", "space_group": "R-3c", "share_of_atoms": 0.185, "formation_energy_eV_per_atom": -1.623, "structure_is_from": "the Materials Project"}, {"formula": "CO2", "space_group": "Pa-3", "share_of_atoms": 0.056, "formation_energy_eV_per_atom": -1.384, "structure_is_from": "the Materials Project"}, {"formula": "C", "share_of_atoms": 0.018}], "energy_above_that_mixture_meV_per_atom": 477}, "measured": ["Measured at an unlisted temperature: a = 13.678 Å, b = 7.116 Å, c = 9.883 Å and β = 91.07° (Marsh, Acta Crystallographica B, 2009; COD 2104481). The relaxed volume is 2.0% smaller. In the measured cell, the relaxed fractional coordinates put every atom but H within 0.08 Å of its measured place, and every H within 0.22 Å. A measured place of H is often rough, above all where it was found with X-rays, which hardly see H and put it too near the atom that it is bonded to.", "Measured: volume 8.90 Å³/atom (293 K, diffraction)."], "structure": {"cell": {"a": 13.507, "b": 7.086, "c": 9.852, "beta": 91.21}, "sites": [["N", "8f", 0.1539, 0.0829, 0.2736], ["H", "8f", 0.0295, 0.3759, 0.1209], ["H", "8f", 0.0617, 0.172, 0.4865], ["H", "8f", 0.1621, 0.2599, 0.9862], ["H", "8f", 0.174, 0.3561, 0.7622], ["H", "8f", 0.1711, 0.5117, 0.9788], ["Zn", "4e", 0, 0.8125, 0.25], ["C", "8f", 0.0238, 0.4031, 0.0116], ["C", "8f", 0.1259, 0.3893, 0.9512], ["O", "8f", 0.0392, 0.2658, 0.5526], ["O", "8f", 0.0807, 0.0311, 0.3474], ["O", "8f", 0.1107, 0.3827, 0.8062], ["O", "8f", 0.1574, 0.0241, 0.1563], ["O", "8f", 0.2176, 0.1885, 0.3252]], "relaxed_in": "r²SCAN+rVV10", "before_relaxation": {"source": "a measured one from the Crystallography Open Database", "space_group": "C2/c", "cell": {"a": 13.678, "b": 7.116, "c": 9.883, "beta": 91.07}, "sites": [["N", "8f", 0.1546, 0.0772, 0.2754], ["H", "8f", 0.0282, 0.379, 0.1076], ["H", "8f", 0.0476, 0.1659, 0.4922], ["H", "8f", 0.1568, 0.2774, 0.9832], ["H", "8f", 0.1596, 0.3629, 0.769], ["H", "8f", 0.1632, 0.4982, 0.9743], ["Zn", "4e", 0, 0.8145, 0.25], ["C", "8f", 0.0233, 0.405, 0.0104], ["C", "8f", 0.1237, 0.3895, 0.9504], ["O", "8f", 0.0374, 0.2666, 0.5527], ["O", "8f", 0.0812, 0.0306, 0.3447], ["O", "8f", 0.1078, 0.38, 0.8066], ["O", "8f", 0.1588, 0.0185, 0.1604], ["O", "8f", 0.217, 0.1779, 0.3272]]}}, "notes_on_the_results": {"notes": ["DFT reaches this structure both by itself and after a learned potential has taken the relaxation's first steps. No distortion of lower symmetry was looked for, except any that an order of spins or orbitals brings, so the crystal may be unstable against one.", "Through its 3 O, N shares a corner with 1 Zn. Through its 6 O, Zn shares corners with 2 N. That count leaves out C.", "The strongest bonds, judged by their lengths, form chains, and the shortest contact between those is H–O at 1.72 Å. Between atoms other than H it is O–O at 2.69 Å.", "The relaxed crystal is itself among the listed phases, and the Materials Project or the COD lists a sample in its space group.", "No moments survive from a start with parallel spins.", "The band gap is indirect, from the zone-boundary point k = (1, 0, 0) to a point near k = (1, 0.36, 0). The least direct gap lies at the zone-boundary point k = (1, 0, 0). Here k is in the reciprocal axes of the conventional cell."]}, "run_times": {"relaxation_and_ground_state": ["The learned potential PET-MAD, first guess at the structure, which DFT may not use (54 atoms): 39 s on 4 vCPUs (AMD EPYC).", "r²SCAN+rVV10 single point, 2 runs (54 atoms, 24 k-points, spin-polarised): 15 to 20 s each on 16 vCPUs (AMD EPYC).", "r²SCAN+rVV10 relaxation, 4 runs (54 atoms): from 13 s (18 k-points, 3 steps) to 38 s (24 k-points, 14 steps) on 16 vCPUs (AMD EPYC), summing to 88 s.", "r²SCAN+rVV10 single point with band energies, 2 runs (54 atoms, 24 k-points): 11 s (bands at 15 k-points) and 21 s (bands at 56 k-points) on 16 vCPUs (AMD EPYC).", "Together these used 44 vCPU-minutes."]}}